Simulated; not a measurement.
{"formula": "MgCuIn2", "space_group": "Cmcm", "property": "electric field gradients and quadrupole couplings", "method": {"name": "r²SCAN", "program": "dft", "known_error": "In our tests on 74 crystals, 83 quadrupole couplings of various elements lay typically 10% from the measured ones, and within 25% four times in five, though small ones can be far off."}, "notes": ["The gradients are for atoms at rest. Vzz is the tensor's principal value of largest size. A coupling is the size of eQVzz/h, for the isotope's tabulated quadrupole moment Q (Stone, IAEA, INDC(NDS)-0833, 2021).", "Spin–orbit coupling is left out, which can move the gradients at and beside In. In our tests it moved some heavy elements' by next to nothing, and Bi's in Bi₂Se₃ by over half."], "caution": "Some of these results are doubtful; see the notes after them.", "structure": {"cell": {"a": 4.244, "b": 9.928, "c": 7.631}, "sites": [["Mg", "4c", 0, 0.0648, 0.25], ["Cu", "4c", 0, 0.7825, 0.25], ["In", "8f", 0, 0.3582, 0.0507]], "relaxed_in": "r²SCAN", "starting_structure": "a guess, made by putting other elements into another crystal's structure, and relaxing or resizing it with learned potentials"}, "values": {"sites": {"Mg": {"Vzz_1e21_V_per_m2": -1.19, "asymmetry": 0.94, "isotope": "25Mg", "quadrupole_coupling_size_MHz": 5.75, "highest_NQR_line_MHz": 1.54}, "Cu": {"Vzz_1e21_V_per_m2": -0.49, "asymmetry": 0.74, "Vzz_axis": "along a", "isotope": "63Cu", "quadrupole_coupling_size_MHz": 2.59, "highest_NQR_line_MHz": 1.41}, "In": {"Vzz_1e21_V_per_m2": 3.73, "asymmetry": 0.62, "isotope": "115In", "quadrupole_coupling_size_MHz": 69.6, "highest_NQR_line_MHz": 11.2}}}, "ground_state": {"method": "r²SCAN", "program": "dft", "energy_above_hull_meV_per_atom": 20, "magnetic_order": "none"}, "notes_on_the_results": {"notes": ["By Löwdin's projections, Cu's d orbitals hold 9.76 electrons, and dxy + dx²−y² − (dxz + dyz)/2 − dz² is +0.01, with z along the axis of Vzz. These counts move charge from anions to cations, so they compare only between sites with like neighbours, and to about 0.03 electron. A positive imbalance makes Vzz more positive, but uneven p orbitals, which aren't counted, often outweigh it.", "At Mg and In, a coarser mesh of k-points may change the gradient by up to a quarter, or by 0.04 × 10²¹ V/m² where it is small.", "Where the asymmetry is near 1, Vzz's sign and axis say little."]}, "run_times": {"this_property": ["r²SCAN single point with electric field gradients, 2 runs (8 atoms): 19 s (1,344 k-points) and 25 s (2,520 k-points) on 16 vCPUs (Intel Xeon).", "r²SCAN single point (8 atoms, 540 k-points): 15 s on 4 vCPUs (AMD EPYC).", "Together these used 13 vCPU-minutes."]}}